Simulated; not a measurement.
{"formula": "SrIr2", "space_group": "Fd-3m", "property": "Bader charges", "method": {"name": "r²SCAN, with Bader's analysis of the density", "program": "our DFT code", "known_error": "In our tests on over 100 crystals, our DFT code's and VASP's mean charges of an element differed by 0.01 e in the median, and by about 0.3 e at most, in perchlorates, where our DFT code's match a calculation with all the electrons."}, "notes": ["A Bader charge is not an oxidation state: in a salt it's usually smaller, and in an alloy it also counts how the atoms share the space.", "Our own script averages the atoms' charges, and gives any maximum of the density on a bond between two like atoms of a non-metal or metalloid to those atoms.", "Electrons between the atoms, as in an electride, count as an atom's unless the density has a maximum there.", "The values leave out spin–orbit coupling."], "caution": "The crystal's structure or ground state is in some doubt; see the notes after the results.", "structure": {"origin_choice": 2, "cell": {"a": 7.7}, "sites": [["Sr", "8a", 0.125, 0.125, 0.125], ["Ir", "16d", 0.5, 0.5, 0.5]], "relaxed_in": "r²SCAN", "starting_structure": "a calculated one from the Materials Project"}, "values": {"mean_charges_e": {"Sr": 1.33, "Ir": -0.67}, "mean_basin_volumes_Å3": {"Sr": 15.7, "Ir": 20.7}}, "ground_state": {"method": "r²SCAN", "program": "our DFT code", "energy_above_hull_meV_per_atom": 0, "magnetic_order": "ferromagnetic"}, "notes_on_the_results": {"notes": ["The remaining notes are on the crystal's structure and ground state.", "Learned potentials relaxed some other structures of this formula and put them higher, and DFT didn't calculate them, so one may still be lower.", "DFT often gives a metal weak moments that the real one lacks, so this one's may not be real.", "Spin–orbit coupling takes the ground state's density of states at the Fermi level from 0.63 to 0.91 per eV per atom. So large a change may come from a sharp peak, and is then unreliable.", "Spin–orbit coupling takes the ground state's largest spin moment from 0.26 to 0.15 μB."]}, "run_times": {"this_property": ["Our DFT code, r²SCAN single point with Bader charges (6 atoms, 9×9×9 k-mesh, spin-polarised): 31 s on 4 vCPUs (AMD EPYC)."]}}